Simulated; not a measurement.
{"material": "PtSi on N-terminated diamond(001)", "family": "contacts to diamond", "design": {"semiconductor": "diamond", "face": "(001)", "contact": "PtSi", "termination": "N"}, "name": "PtSi on N-terminated diamond(001)", "semiconductor": "diamond", "semiconductor_face": "(001)", "contact": "PtSi", "contact_structure": "MnP type", "contact_space_group": "Pnma", "spin": "none, so any magnetic order is left out", "terminating_element": "N", "segregated_element": null, "method": "Periodic cells of alternating semiconductor and contact, each with two interfaces and its own orientation of the contact, which takes the strain. The learned potential PET-MAD chose each cell's endings and arrangement. Our DFT code then relaxed all but the semiconductor's middle in r²SCAN (PAW, 480 eV). A barrier joins r²SCAN's Fermi level to the bulk's HSE06 band edges through the electrostatic potential in that middle, with spin–orbit coupling in the valence edge. It and the interface energy are means of the cell's two interfaces. The interface energy is against the bulk semiconductor and the strained contact, whose strain energy is the learned potential's, at the chemical potentials given, which are in the middle of any range that is left free, and against the pure element for any added atoms. That with no reservoir has each cell at the potentials that favour it least, of those that the two crystals allow. A relaxation has settled once its forces are under 0.12 eV/Å and the next step promises under 0.03 eV, or once they are under 0.35 eV/Å and two steps have gained under 0.03 eV.", "check_against_measurements": {"summary": "This method failed its comparison with measurements on such contacts. Against published hole barriers of 38 contacts on bare or terminated diamond, it was 0.62 eV off (root mean square), and 0.31 eV too high on average. The difference between two contacts or terminations was 0.66 eV off, which ties with the 0.67 eV of predicting none. Compounds and interface energies are unchecked. That comparison came before terminated faces were made to keep their order, and a rerun of most of those cases was no better. The calculated gap is 5.30 eV, against a measured 5.47 (as quoted by Baumann and Nemanich, Journal of Applied Physics 83, 2072, 1998). So these values are this method's, and aren't known to be a real contact's.", "properties": {}}, "notes": ["with one cell, the barrier is that of the arrangement found, and another search could give a different one", "every interface is clean and at 0 K; the search lets the outer 3 to 4 Å of each crystal mix, which for a reactive metal can take up most or all of the contact, as that may be only 11 Å thick", "the search is short and can miss the lowest arrangement, and the barriers have no image lowering or band bending", "the k-mesh is shifted to leave out the zone's centre, so states at a band's very edge aren't sampled; a negative barrier means that the Fermi level lies in the band, and its size is rough", "VASP supplied the band edges' small steps from the k-mesh to the true extrema, and the spin–orbit shift", "each face has one terminating atom for each of its outer atoms, and the search favoured arrangements that keep that layer on it under the contact"], "electron_barrier_eV": 3.3, "hole_barrier_eV": 2.0, "hse06_band_gap_eV": 5.3, "interface_energy_J_per_m2": 3.07, "interface_energy_with_no_reservoir_J_per_m2": 3.42, "values_are": "means over the cells", "cells_without_a_result": 0, "barrier_standard_error_eV": 0.17, "barrier_standard_error_is": "from the 0.17 eV by which such a contact's cells usually scatter", "chemical_potentials_against_the_elements_eV": {"C": 0.0, "Pt": -0.69, "Si": -0.69}, "cells": [{"contact_face": "(010)", "contact_strains_percent": [0.3, -5.3], "area_angstrom2": 31.7, "formula": "C110N10Pt14Si16", "electron_barrier_eV": 3.3, "hole_barrier_eV": 2.0, "interface_energy_J_per_m2": 3.07, "k_mesh": [6, 6, 1], "largest_force_eV_per_angstrom": 0.276, "relaxation_settled": true, "thickest_mixed_layer_angstrom": 0.0, "contact_atoms": 30, "contact_atoms_over_3.6_angstrom_from_the_semiconductors": 24, "structure_from_the_learned_potential": {"lattice_angstrom": [[2.518, 5.035, 0.0], [-5.035, 2.518, 0.0], [0.56, 2.062, 36.337]], "species": ["Pt", "Si", "Si", "Pt", "Pt", "Si", "Si", "N", "N", "N", "N", "N", "C", "C", "C", "C", "C", "C", "C", "C", "C", "C", "C", "C", "C", "C", "C", "C", "C", "C", "C", "C", "C", "C", "C", "C", "C", "C", "C", "C", "C", "C", "C", "C", "C", "C", "C", "C", "C", "C", "C", "C", "C", "C", "C", "C", "C", "C", "C", "C", "C", "C", "C", "C", "C", "C", "C", "C", "C", "C", "C", "C", "C", "C", "C", "C", "C", "C", "C", "C", "C", "C", "C", "C", "C", "C", "C", "C", "C", "C", "C", "C", "C", "C", "C", "C", "C", "C", "C", "C", "C", "C", "C", "C", "C", "C", "C", "C", "C", "C", "C", "C", "C", "C", "C", "C", "C", "C", "C", "C", "C", "C", "N", "N", "N", "N", "N", "Si", "Si", "Pt", "Pt", "Si", "Si", "Pt", "Si", "Pt", "Pt", "Si", "Pt", "Si", "Si", "Pt", "Si", "Pt", "Pt", "Si", "Pt", "Si", "Si", "Pt"], "cartesian_positions_angstrom": [[-0.56, 4.204, -13.256], [1.919, 3.981, -13.093], [-2.754, 3.286, -13.006], [-1.292, 1.355, -12.742], [-2.58, 4.999, -11.362], [0.116, 2.268, -11.077], [-0.118, 5.293, -11.068], [0.012, 3.781, -9.889], [-2.496, 6.315, -9.71], [-2.523, 1.297, -9.694], [-2.528, 3.752, -9.689], [0.005, 1.238, -9.69], [1.309, 3.774, -8.933], [-1.307, 3.774, -8.921], [-1.253, 1.261, -8.885], [-1.266, 6.303, -8.891], [-3.769, 3.767, -8.884], [1.262, 5.032, -8.009], [-1.254, 2.519, -8.002], [-1.253, 5.033, -8.007], [1.253, 2.519, -8.003], [-3.775, 2.516, -7.986], [-0.001, 2.522, -7.116], [-2.516, 5.036, -7.117], [0.004, 5.028, -7.123], [0.003, 0.0, -7.112], [-2.516, 2.521, -7.108], [-0.004, 1.261, -6.229], [-2.514, 6.296, -6.228], [-2.52, 3.779, -6.22], [-2.511, 1.254, -6.229], [0.002, 3.776, -6.228], [-3.784, 3.775, -5.337], [-1.254, 6.297, -5.338], [-1.256, 1.255, -5.339], [1.26, 3.772, -5.34], [-1.254, 3.78, -5.338], [-3.776, 2.518, -4.443], [-1.26, 2.517, -4.451], [-3.776, 5.034, -4.445], [-1.26, 5.037, -4.447], [1.262, 5.033, -4.447], [0.0, 5.036, -3.561], [-2.518, 2.518, -3.561], [-2.518, 5.036, -3.561], [0.0, 0.0, -3.561], [0.0, 2.518, -3.561], [0.0, 6.294, -2.67], [-2.518, 3.777, -2.67], [-2.518, 6.294, -2.67], [0.0, 1.259, -2.67], [0.0, 3.777, -2.67], [1.259, 3.777, -1.78], [-1.259, 1.259, -1.78], [-1.259, 3.777, -1.78], [-1.259, 6.294, -1.78], [-3.777, 3.777, -1.78], [1.259, 5.036, -0.89], [-1.259, 2.518, -0.89], [-1.259, 5.036, -0.89], [-3.777, 2.518, -0.89], [1.259, 2.518, -0.89], [-2.518, 5.036, 0.0], [0.0, 0.0, 0.0], [0.0, 2.518, 0.0], [0.0, 5.036, 0.0], [-2.518, 2.518, 0.0], [-2.518, 6.294, 0.89], [0.0, 1.259, 0.89], [0.0, 3.777, 0.89], [-2.518, 1.259, 0.89], [-2.518, 3.777, 0.89], [-1.259, 3.777, 1.78], [-1.259, 6.294, 1.78], [-3.777, 3.777, 1.78], [1.259, 3.777, 1.78], [-1.259, 1.259, 1.78], [-1.259, 5.036, 2.67], [-3.777, 2.518, 2.67], [1.259, 2.518, 2.67], [1.259, 5.036, 2.67], [-1.259, 2.518, 2.67], [0.0, 2.518, 3.561], [0.0, 5.036, 3.561], [-2.518, 2.518, 3.561], [-2.518, 5.036, 3.561], [0.0, 0.0, 3.561], [-0.004, 6.294, 4.446], [-0.001, 3.776, 4.446], [-2.522, 6.295, 4.445], [-2.518, 3.777, 4.446], [0.001, 1.258, 4.449], [-1.263, 6.291, 5.332], [1.256, 3.776, 5.337], [-3.775, 3.775, 5.332], [-1.262, 1.257, 5.332], [-1.259, 3.774, 5.334], [-1.263, 5.034, 6.225], [-1.26, 2.515, 6.227], [-3.779, 5.031, 6.224], [1.255, 5.037, 6.227], [-3.779, 2.516, 6.222], [-0.001, -0.007, 7.112], [-2.524, 5.039, 7.111], [-0.005, 5.032, 7.112], [-2.52, 2.517, 7.114], [0.001, 2.52, 7.116], [-2.52, 6.296, 8.012], [-0.006, 3.78, 8.004], [-2.524, 3.78, 7.999], [-0.001, 6.292, 8.003], [-0.004, 1.249, 8.003], [-1.266, 3.776, 8.874], [-1.264, 6.297, 8.888], [1.256, 3.777, 8.896], [-3.785, 3.773, 8.892], [-1.257, 1.254, 8.891], [-1.271, 2.526, 9.766], [-1.255, 5.03, 9.776], [1.258, 2.515, 9.776], [-3.727, 2.517, 9.807], [1.203, 5.037, 9.822], [-2.508, 2.535, 10.579], [-0.009, 2.542, 10.573], [-2.509, 5.0, 10.59], [-0.027, 5.004, 10.602], [2.505, 5.029, 10.779], [-2.402, 6.033, 11.964], [-0.121, 1.51, 11.961], [-2.457, 1.287, 12.254], [-3.754, 4.936, 13.632], [0.588, 4.822, 13.988], [-2.294, 3.001, 13.899], [-1.967, 7.115, 14.152], [-0.113, 1.029, 15.843], [-0.675, 3.355, 15.601], [-0.03, 6.175, 16.0], [-2.288, 5.249, 15.736], [-1.937, 7.196, 17.728], [-2.172, 3.074, 17.635], [0.671, 4.75, 17.736], [-3.791, 4.965, 17.629], [-0.119, 1.076, 19.496], [-0.696, 3.38, 19.596], [-0.028, 6.183, 19.506], [-2.314, 5.272, 19.592], [-1.935, 7.207, 21.236], [-2.2, 3.098, 21.496], [0.668, 4.8, 21.386], [-3.812, 4.994, 21.62]]}, "structure_relaxed_in_r2scan": {"lattice_angstrom": [[2.518, 5.035, 0.0], [-5.035, 2.518, 0.0], [0.557, 2.018, 36.358]], "species": ["Pt", "Si", "Si", "Pt", "Pt", "Si", "Si", "N", "N", "N", "N", "N", "C", "C", "C", "C", "C", "C", "C", "C", "C", "C", "C", "C", "C", "C", "C", "C", "C", "C", "C", "C", "C", "C", "C", "C", "C", "C", "C", "C", "C", "C", "C", "C", "C", "C", "C", "C", "C", "C", "C", "C", "C", "C", "C", "C", "C", "C", "C", "C", "C", "C", "C", "C", "C", "C", "C", "C", "C", "C", "C", "C", "C", "C", "C", "C", "C", "C", "C", "C", "C", "C", "C", "C", "C", "C", "C", "C", "C", "C", "C", "C", "C", "C", "C", "C", "C", "C", "C", "C", "C", "C", "C", "C", "C", "C", "C", "C", "C", "C", "C", "C", "C", "C", "C", "C", "C", "C", "C", "C", "C", "C", "N", "N", "N", "N", "N", "Si", "Si", "Pt", "Pt", "Si", "Si", "Pt", "Si", "Pt", "Pt", "Si", "Pt", "Si", "Si", "Pt", "Si", "Pt", "Pt", "Si", "Pt", "Si", "Si", "Pt"], "cartesian_positions_angstrom": [[-0.554, 4.188, -13.283], [1.913, 4.015, -13.144], [-2.769, 3.321, -13.08], [-1.326, 1.36, -12.767], [-2.589, 5.013, -11.419], [0.116, 2.241, -11.111], [-0.142, 5.327, -11.101], [-0.001, 3.784, -9.884], [-2.504, 6.316, -9.729], [-2.536, 1.292, -9.687], [-2.529, 3.746, -9.717], [0.014, 1.236, -9.685], [1.302, 3.772, -8.946], [-1.305, 3.783, -8.94], [-1.256, 1.259, -8.902], [-1.274, 6.31, -8.895], [-3.764, 3.763, -8.892], [1.26, 5.028, -8.018], [-1.259, 2.524, -8.016], [-1.254, 5.037, -8.014], [1.258, 2.52, -8.012], [-3.778, 2.519, -7.987], [-0.001, 2.524, -7.13], [-2.514, 5.037, -7.122], [0.002, 5.029, -7.131], [-0.004, -0.005, -7.117], [-2.515, 2.524, -7.118], [-0.0, 1.262, -6.232], [-2.515, 6.291, -6.223], [-2.522, 3.78, -6.225], [-2.515, 1.256, -6.235], [0.002, 3.778, -6.234], [-3.78, 3.771, -5.339], [-1.254, 6.295, -5.341], [-1.258, 1.261, -5.344], [1.258, 3.775, -5.34], [-1.257, 3.784, -5.341], [-3.775, 2.515, -4.448], [-1.26, 2.521, -4.452], [-3.777, 5.032, -4.453], [-1.257, 5.04, -4.448], [1.258, 5.036, -4.453], [0.0, 5.036, -3.561], [-2.518, 2.518, -3.561], [-2.518, 5.036, -3.561], [0.0, 0.0, -3.561], [0.0, 2.518, -3.561], [0.0, 6.294, -2.67], [-2.518, 3.777, -2.67], [-2.518, 6.294, -2.67], [0.0, 1.259, -2.67], [0.0, 3.777, -2.67], [1.259, 3.777, -1.78], [-1.259, 1.259, -1.78], [-1.259, 3.777, -1.78], [-1.259, 6.294, -1.78], [-3.777, 3.777, -1.78], [1.259, 5.036, -0.89], [-1.259, 2.518, -0.89], [-1.259, 5.036, -0.89], [-3.777, 2.518, -0.89], [1.259, 2.518, -0.89], [-2.518, 5.036, 0.0], [0.0, 0.0, 0.0], [0.0, 2.518, 0.0], [0.0, 5.036, 0.0], [-2.518, 2.518, 0.0], [-2.518, 6.294, 0.89], [0.0, 1.259, 0.89], [0.0, 3.777, 0.89], [-2.518, 1.259, 0.89], [-2.518, 3.777, 0.89], [-1.259, 3.777, 1.78], [-1.259, 6.294, 1.78], [-3.777, 3.777, 1.78], [1.259, 3.777, 1.78], [-1.259, 1.259, 1.78], [-1.259, 5.036, 2.67], [-3.777, 2.518, 2.67], [1.259, 2.518, 2.67], [1.259, 5.036, 2.67], [-1.259, 2.518, 2.67], [0.0, 2.518, 3.561], [0.0, 5.036, 3.561], [-2.518, 2.518, 3.561], [-2.518, 5.036, 3.561], [0.0, 0.0, 3.561], [0.001, 6.295, 4.449], [-0.0, 3.778, 4.45], [-2.519, 6.295, 4.451], [-2.517, 3.776, 4.447], [0.002, 1.259, 4.448], [-1.259, 6.294, 5.338], [1.257, 3.781, 5.34], [-3.774, 3.777, 5.34], [-1.256, 1.26, 5.339], [-1.26, 3.775, 5.34], [-1.259, 5.036, 6.228], [-1.26, 2.518, 6.231], [-3.775, 5.039, 6.226], [1.261, 5.039, 6.23], [-3.778, 2.515, 6.228], [0.001, 0.002, 7.122], [-2.521, 5.038, 7.117], [-0.001, 5.035, 7.116], [-2.519, 2.523, 7.116], [0.004, 2.517, 7.115], [-2.518, 6.301, 8.018], [0.005, 3.777, 8.01], [-2.519, 3.779, 8.013], [0.003, 6.298, 8.008], [-0.002, 1.257, 8.017], [-1.256, 3.781, 8.881], [-1.26, 6.3, 8.9], [1.262, 3.785, 8.909], [-3.781, 3.774, 8.906], [-1.256, 1.258, 8.905], [-1.271, 2.536, 9.784], [-1.246, 5.03, 9.785], [1.256, 2.52, 9.79], [-3.732, 2.515, 9.83], [1.215, 5.042, 9.834], [-2.509, 2.552, 10.606], [-0.013, 2.545, 10.575], [-2.501, 5.01, 10.578], [-0.015, 5.016, 10.616], [2.516, 5.034, 10.772], [-2.372, 6.011, 11.99], [-0.111, 1.544, 12.0], [-2.442, 1.288, 12.304], [-3.711, 4.949, 13.655], [0.604, 4.811, 14.033], [-2.267, 2.988, 13.962], [-1.964, 7.158, 14.167], [-0.1, 1.062, 15.886], [-0.668, 3.385, 15.658], [-0.017, 6.178, 16.016], [-2.276, 5.28, 15.759], [-1.951, 7.195, 17.743], [-2.18, 3.059, 17.66], [0.666, 4.726, 17.743], [-3.78, 4.952, 17.644], [-0.113, 1.09, 19.5], [-0.704, 3.382, 19.599], [-0.014, 6.174, 19.5], [-2.303, 5.274, 19.582], [-1.947, 7.188, 21.227], [-2.205, 3.052, 21.485], [0.654, 4.751, 21.356], [-3.815, 4.946, 21.584]]}}], "notes_on_the_results": {"notes": ["the search could add or remove atoms at the chemical potentials given, as if from a reservoir, and the interface energy includes what that gained; had the two crystals been their only source, with pure elements left over, the same cells would give 3.42 J/m², or less if those elements reacted in turn"]}, "run_times": ["structure search with the learned potential PET-MAD (150 atoms): 1,210 s on 16 vCPUs (AMD EPYC).", "r²SCAN relaxation in our DFT code (150 atoms): 1,034 s on 16 vCPUs (Intel Xeon).", "r²SCAN single point in our DFT code (150 atoms): 309 s on 16 vCPUs (AMD EPYC)."]}